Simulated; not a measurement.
{"formula": "LaSeCl", "space_group": "Pnma", "property": "dielectric response", "method": {"name": "r²SCAN perturbation theory for the field, and r²SCAN+rVV10 finite displacements for the vibrations, at 0 K", "program": "dft", "known_error": "In our tests against measurements, in r²SCAN, electronic permittivities of main-group and closed-shell compounds were typically 4% too high (65 crystals), and static ones under 20 were 4% off (85, mostly measured at room temperature)."}, "notes": ["The indices and the reflectance, at normal incidence, hold well below the gap and above the vibrations, and the polarisability is by Clausius and Mossotti's relation. A single permittivity is a mean over directions, and the single index and the reflectance follow from the mean electronic permittivity. The principal indices are listed lowest first, and the birefringence is their spread.", "Tensors have x along a and y in the plane of a and b, and a Born tensor is that of the atom at its site's listed position, with a row for each direction of the field.", "The listed frequencies are harmonic, at Γ and transverse, with each degenerate set given once. Stability away from Γ wasn't calculated.", "The remaining notes are on the crystal's structure and ground state.", "The gap in r²SCAN+rVV10 is typically 20 to 30% too narrow, by our tests."], "values": {"static_permittivity": 17.4, "electronic_permittivity": 6.34, "ionic_permittivity": 11.1, "refractive_index": 2.52, "principal_refractive_indices": [2.476, 2.523, 2.554], "birefringence": 0.079, "reflectance_below_the_gap": 0.186, "electronic_polarisability_Å3_per_formula_unit": 11.5, "static_permittivity_tensor": [[19.2, 0, 0], [0, 17.7, 0], [0, 0, 15.3]], "electronic_permittivity_tensor": [[6.37, 0, 0], [0, 6.53, 0], [0, 0, 6.13]], "born_charges_e": [{"site": "La", "mean": 4.24, "tensor": [[4.23, 0, 0.38], [0, 4.39, 0], [0.16, 0, 4.12]]}, {"site": "Se", "mean": -2.57, "tensor": [[-2.67, 0, 0.33], [0, -2.89, 0], [0.28, 0, -2.14]]}, {"site": "Cl", "mean": -1.68, "tensor": [[-1.56, 0, -0.33], [0, -1.5, 0], [-0.28, 0, -1.97]]}], "infrared_active_frequencies_cm-1": [94, 95, 120, 128, 128, 143, 145, 179, 184, 191, 220, 233], "permittivity_that_each_adds": [0.55, 1.12, 2.4, 3.33, 1.83, 0.16, 0.57, 0.15, 0.39, 0.0, 0.53, 0.04], "other_optical_frequencies_cm-1": [64, 72, 73, 80, 87, 119, 121, 122, 123, 127, 129, 133, 138, 159, 180, 195, 197, 229, 229, 235, 240], "highest_polar_longitudinal_frequency_cm-1": 261}, "structure": {"cell": {"a": 7.606, "b": 4.347, "c": 9.101}, "sites": [["La", "4c", 0.2416, 0.25, 0.1312], ["Se", "4c", 0.0411, 0.25, 0.8282], ["Cl", "4c", 0.1345, 0.25, 0.44]], "relaxed_in": "r²SCAN+rVV10", "starting_structure": "a calculated one from the Materials Project"}, "ground_state": {"method": "r²SCAN+rVV10", "program": "dft", "energy_above_hull_meV_per_atom": 0, "magnetic_order": "none"}, "notes_on_the_results": {"notes": ["Of the 11.1 that the ions add to the mean permittivity, 3.33 comes from the vibration at 128 cm⁻¹ (kinetic energy 62% Se and 38% La), 2.40 from that at 120 cm⁻¹ (44% Se, 41% La and 15% Cl) and 1.83 from that at 128 cm⁻¹ (57% Se and 42% La). The lowest vibration that adds 0.1 or more is at 94 cm⁻¹ (60% La, 26% Se and 14% Cl), and adds 0.55. The polar vibrations' mean frequency, weighted by what each adds and taken over inverse squares, is 123 cm⁻¹.", "The lowest optical vibration's kinetic energy is 79% La and 12% Se, and the highest one's 89% Cl.", "The structure's symmetry forbids piezoelectricity."]}, "run_times": {"this_property": ["r²SCAN+rVV10 finite-difference Γ-point phonons with their ground state (12 atoms, 54 k-points): 60 s on 16 vCPUs (AMD EPYC).", "r²SCAN DFPT permittivity and Born charges with their ground state (12 atoms, 54 k-points, further k-points of its own for the field's response): 36 s on 16 vCPUs (AMD EPYC).", "Together these used 26 vCPU-minutes."]}}